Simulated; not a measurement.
{"formula": "KTl2UCl6", "space_group": "C2/m", "property": "band gap", "method": {"name": "HSE06, without phonons or spin–orbit coupling", "program": "dft", "known_error": "We have no test on such magnets, and in our tests on four magnetic dioxides of actinides HSE06 missed the measured gap by 0.3 eV on average."}, "notes": ["The least direct gap is taken within one spin.", "Spin–orbit coupling, which is left out, may narrow this gap.", "In our tests on 202 insulators with thallium, it took 0.15 eV off the gap in the median, and up to 1.0.", "HSE06's band edges were sought on its k-mesh, at points where the ground state's bands lie at or near their edges, and where its own levels pointed to a narrower gap. So a place that symmetry doesn't fix is usually taken from those bands, and is only rough.", "Coordinates of k are in the reciprocal axes of the conventional cell.", "The remaining notes are on the crystal's structure and ground state.", "The ground state's moments on uranium are the spins alone, without the orbital moments that spin–orbit coupling brings. The real moments on uranium, and their order, may be quite different, or they may vanish.", "r²SCAN+U can choose the wrong magnetic order, or give one to a crystal that really has none."], "caution": "The crystal's structure or ground state is in some doubt; see the notes after the results.", "structure": {"cell": {"a": 13.272, "b": 7.755, "c": 7.972, "beta": 123.62}, "sites": [["K", "2a", 0, 0, 0], ["Tl", "4i", 0.2471, 0, 0.7144], ["U", "2d", 0, 0.5, 0.5], ["Cl", "4i", 0.2722, 0, 0.1484], ["Cl", "8j", 0.0778, 0.2534, 0.3447]], "relaxed_in": "r²SCAN+U (U = 1 eV on uranium)", "starting_structure": "a calculated one from the Alexandria database"}, "values": {"band_gap_eV": 2.02, "gap_type": "indirect", "valence_top_at": "near k = (0, 0.36, 0)", "conduction_bottom_at": "zone-boundary point k = (1, 0, 0)", "least_direct_gap_eV": 2.06, "least_direct_gap_at": "zone-boundary point k = (1, 0, 0)", "band_gap_with_spin_orbit_eV": null, "sizes_of_the_largest_moments_within_atomic_spheres_μB": {"U": 2.71}}, "ground_state": {"method": "r²SCAN+U", "program": "dft", "energy_above_hull_meV_per_atom": 42, "band_gap_eV": 1.45, "band_gap_with_spin_orbit_eV": 0.96, "magnetic_order": "ferromagnetic", "kind_of_order_is_decided_in_this_method": false}, "notes_on_the_results": {"notes": ["Both edges belong to the majority spin.", "HSE06 with spin–orbit coupling isn't set up here for magnets. The change that the coupling makes in r²SCAN+U would leave a gap of 1.53 eV, but what it does to this partly filled shell there needn't hold in HSE06.", "The remaining notes are on the crystal's structure and ground state.", "The magnetic order is undecided, since the lowest states are too close to rank with confidence. The spins lie 7.7 Å or more apart and hardly couple, so they would be paramagnetic at all but the lowest temperatures."]}, "run_times": {"this_property": ["HSE06 single point with band energies, 2 runs (10 atoms, 3×3×3 k-mesh, bands at 6 k-points, spin-polarised): 2.6 to 3.0 min each on 16 vCPUs.", "PBEsol+U single point, 2 runs (10 atoms, 8 k-points, spin-polarised): 6 to 73 s each on 4 vCPUs.", "PBEsol+U search for the lowest filling of the orbitals (10 atoms, 8 k-points, spin-polarised, light settings): 52 s on 4 vCPUs (Intel Xeon).", "Together these used 99 vCPU-minutes."]}}